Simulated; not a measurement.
{"formula": "Ti2TaC3", "space_group": "Pnma", "property": "plasma frequency and Fermi velocity", "method": {"name": "r²SCAN", "program": "The DFT code and BoltzTraP2 26.3.1", "known_error": "In our tests on 28 metals, its plasma frequencies missed the measured ones by 13% in the median and were mostly too high, most of all in the magnets Fe and FeSn, at 1.7 and 2.6 times the measured."}, "notes": ["BoltzTraP2 interpolated the bands from 2475 irreducible k-points. The sums over the Fermi surface are at 300 K, without spin–orbit coupling. The plasma frequency is Drude's, unscreened. All electrons are taken to have one mean free path λ, which isn't calculated. Correlations that make electrons heavier are left out."], "values": {"plasma_frequency_eV": 5.16, "rms_fermi_velocity_1e5_m_per_s": 6.49, "resistivity_times_mean_free_path_1e-16_ohm_m2": 12.5, "lowest_plasma_frequency_eV": 4.99, "highest_plasma_frequency_eV": 5.49, "resistivity_times_mean_free_path_along_best_axis_1e-16_ohm_m2": 11.2, "resistivity_times_mean_free_path_along_worst_axis_1e-16_ohm_m2": 13.2}, "structure": {"cell": {"a": 6.19, "b": 4.38, "c": 9.282}, "sites": [["Ti", "4c", 0.1238, 0.25, 0.0828], ["Ti", "4c", 0.1239, 0.25, 0.7515], ["Ta", "4c", 0.1274, 0.25, 0.4153], ["C", "4c", 0.3727, 0.25, 0.9157], ["C", "4c", 0.3757, 0.25, 0.2499], ["C", "4c", 0.3765, 0.25, 0.5839]], "relaxed_in": "r²SCAN", "starting_structure": "a calculated one from the Alexandria database"}, "ground_state": {"method": "r²SCAN", "program": "dft", "energy_above_hull_meV_per_atom": 0, "magnetic_order": "none"}, "notes_on_the_results": {"notes": ["The plasma frequency is 5.49 eV along b, 5.00 along a and 4.99 along c, with a root mean square of 5.16.", "The resistivity times λ is 11.2 × 10⁻¹⁶ Ω m² along b, 13.1 along a and 13.2 along c, with a harmonic mean of 12.5."]}, "run_times": {"this_property": ["r²SCAN single point with band energies, 12 runs (24 atoms, 180 k-points): from 15 s (bands at 66 k-points) to 48 s (bands at 825 k-points) on 16 vCPUs (AMD EPYC), summing to 6.5 min.", "BoltzTraP2, band interpolation and Boltzmann transport, 5 runs (24 atoms): from 6 s (10 bands, 66 irreducible k-points) to 32 s (10 bands, 2,475 irreducible k-points) on 4 vCPUs (AMD EPYC), summing to 64 s.", "Together these used 1.8 vCPU-hours."]}}